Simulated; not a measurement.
{"formula": "BaSrPd2", "space_group": "Amm2", "property": "optical response and colour of a metal", "method": {"name": "r²SCAN", "program": "dft", "known_error": "In our tests on 21 metals, its reflectance near 633 nm missed the measured one by 4 percentage points in the median, but by 19 to 28 in copper, TiN and AuAl₂, and in an earlier test by 38 in VN."}, "notes": ["The spectrum is that of independent particles, without local fields or spin–orbit coupling. The free electrons' damping isn't calculated, but taken as 0.1 eV. The transitions between bands are smeared by 0.1 eV, and their lifetimes, which would smooth peaks and dips, are left out.", "A reflectance is a flat surface's at normal incidence, and the colour is that of its mirror reflection in daylight. They and ε are means over polarisations. The film is free-standing and has that mean ε, and the sunlight is AM1.5G. The sphere is far smaller than the wavelength, and a value for a range is a mean over photon energy. The dip is the lowest clear local minimum from 390 to 750 nm, and its place is only rough.", "The lowest plasmon is taken as the first energy at which ε₁ rises through zero with an ε₂ under 2, or under 5 if that zero is sharp. The strongest peak of energy loss can lie far higher."], "structure": {"cell": {"a": 4.592, "b": 4.332, "c": 11.619}, "sites": [["Ba", "2a", 0, 0, 0], ["Sr", "2b", 0.5, 0, 0.276], ["Pd", "2a", 0, 0, 0.7133], ["Pd", "2b", 0.5, 0, 0.5736]], "relaxed_in": "r²SCAN", "starting_structure": "a calculated one from the Alexandria database"}, "values": {"unscreened_plasma_energy_of_free_electrons_eV": 1.59, "least_unscreened_plasma_energy_over_polarisations_eV": 1.16, "polarisation_of_plasmon_and_onset": "along a", "lowest_plasmon_eV": 6.09, "interband_onset_eV": null, "reflectance_percent": {"450 nm": 42, "550 nm": 42, "633 nm": 40, "650 nm": 42}, "permittivity_at_633_nm": {"ε1": 1.6, "ε2": 9.8}, "dip_in_reflectance": {"wavelength_nm": 620, "reflectance_percent": 40}, "interband_ε2": {"0.5 eV": 37, "0.75 eV": 29, "1 eV": 25, "1.25 eV": 23, "1.5 eV": 18, "2 eV": 10, "3 eV": 10, "5 eV": 4.1}, "colour_CIELAB": {"L*": 71, "a*": -3, "b*": 0, "C*": 3}, "sunlight_absorbed_by_an_opaque_piece_percent": 52, "daylight_through_a_10_nm_film_percent": 38, "width_of_hyperbolic_range_eV": 0.0, "absorption_of_a_small_sphere_in_water_um2_per_um3": {"400 to 700 nm": 21, "700 to 1350 nm": 7.2}, "mean_interband_ε2_from_800_to_2500_nm": 25}, "ground_state": {"method": "r²SCAN", "program": "dft", "energy_above_hull_meV_per_atom": 12, "magnetic_order": "none"}, "notes_on_the_results": {"notes": ["The free electrons' plasma energy is 1.59 eV (2.1 along a, 1.2 along b and 1.3 along c). The plasmon is given for light polarised along a, where the crystal conducts best. That polarisation's ε₁ first rises through zero at 0.30 eV, but with an ε₂ of 82 that is too damped to count as a plasmon. The lowest zero that is sharp, or has little loss, is the plasmon at 6.09 eV. By axis, the lowest plasmons are: 6.09 eV (a zero at 0.30 eV is too damped) along a, 6.90 eV (a zero at 1.65 eV is too damped) along b and 6.97 eV (a zero at 0.13 eV is too damped) along c.", "For light polarised along a, the ε₂ of the transitions between bands is already over 1 at 0.3 eV, the lowest energy that is looked at, so no onset is given. A clear window, in which it stays under 1 just above the plasmon, is looked for only where the plasmon lies under 5 eV.", "At 633 nm, by axis, ε is −2.7 + 11i along a, 3.3 + 9.2i along b and 4.4 + 9.1i along c. Depending on the polarisation, it reflects 50% along a, 36% along b and 35% along c, a contrast of 15 points.", "The absorption of a small sphere of it in water has no strong, clear peak between 0.5 and 5 eV, but rises to 128 μm² per μm³ by 5 eV. The sphere's plasmon needs ε₁ near −3.5 and a small ε₂.", "From 0.89 eV to 3.76 eV, ε₁ is negative for one polarisation and positive for another, and that is the widest of several such stretches. But to count as hyperbolic it has to be larger in size than ε₂ in both, and no such range is 0.05 eV wide. Within that stretch it comes nearest at 2.48 eV, where ε is −5.0 + 9.8i along a, 2.9 + 11i along b and 5.3 + 10i along c."]}, "run_times": {"this_property": ["r²SCAN single point with independent-particle optics (4 atoms, 480 k-points, 120-point k-mesh for the optics, 81 bands, k·p interpolation between the k-points): 44 s on 4 vCPUs (AMD EPYC)."]}}